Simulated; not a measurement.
{"formula": "ZnGe14Si17", "space_group": "Pm", "property": "band gap", "method": {"name": "HSE06, without phonons or spin–orbit coupling", "program": "dft", "known_error": "In our tests HSE06 closed several narrow gaps, of up to 0.3 eV, and an optical one of 0.75 eV. A zero can also be false where the real crystal has a lower symmetry."}, "values": {"band_gap_eV": 0.0}, "structure": {"cell": {"a": 5.552, "b": 3.902, "c": 31.428, "beta": 90.04}, "sites": [["Zn", "1a", -0.0014, 0, -0.0004], ["Ge", "1a", 0.0101, 0, 0.8734], ["Ge", "1a", 0.0188, 0, 0.1267], ["Ge", "1a", 0.0219, 0, 0.3772], ["Ge", "1a", 0.7725, 0, 0.3127], ["Ge", "1a", 0.774, 0, 0.5631], ["Ge", "1b", 0.2617, 0.5, 0.2489], ["Ge", "1b", 0.2628, 0.5, 0.4989], ["Ge", "1b", 0.2639, 0.5, 0.7474], ["Ge", "1b", 0.2719, 0.5, 0.8749], ["Ge", "1b", 0.2768, 0.5, 0.9995], ["Ge", "1b", 0.5111, 0.5, 0.3134], ["Ge", "1b", 0.5116, 0.5, 0.5634], ["Ge", "1b", 0.5246, 0.5, 0.0644], ["Ge", "1b", 0.5226, 0.5, 0.8108], ["Si", "1a", 0.0118, 0, 0.7477], ["Si", "1a", 0.0107, 0, 0.2491], ["Si", "1a", 0.0119, 0, 0.4994], ["Si", "1a", 0.0213, 0, 0.6261], ["Si", "1a", 0.7643, 0, 0.9359], ["Si", "1a", 0.7617, 0, 0.1886], ["Si", "1a", 0.7633, 0, 0.4386], ["Si", "1a", 0.7649, 0, 0.6863], ["Si", "1a", 0.7733, 0, 0.0639], ["Si", "1a", 0.7732, 0, 0.8095], ["Si", "1b", 0.2643, 0.5, 0.626], ["Si", "1b", 0.2695, 0.5, 0.1266], ["Si", "1b", 0.2727, 0.5, 0.3769], ["Si", "1b", 0.5199, 0.5, 0.1872], ["Si", "1b", 0.5211, 0.5, 0.6858], ["Si", "1b", 0.5216, 0.5, 0.4375], ["Si", "1b", 0.5272, 0.5, 0.937]], "relaxed_in": "r²SCAN", "starting_structure": "a calculated one from the Open Quantum Materials Database"}, "ground_state": {"method": "r²SCAN", "program": "dft", "energy_above_hull_meV_per_atom": 52, "band_gap_eV": 0.0, "magnetic_order": "none"}, "run_times": {"this_property": ["HSE06 single point with band energies (32 atoms, 18 k-points, bands at 9 k-points): 70 s on 32 vCPUs (AMD EPYC)."]}}